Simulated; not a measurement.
{"formula": "PbNpBr6", "space_group": "C2/m", "property": "band gap", "method": {"name": "HSE06, without phonons or spin–orbit coupling", "program": "dft", "known_error": "We have no test on such magnets, and in our tests on four magnetic dioxides of actinides HSE06 missed the measured gap by 0.3 eV on average."}, "notes": ["The least direct gap is taken within one spin.", "HSE06's band edges were sought on its k-mesh, at points where the ground state's bands lie at or near their edges, and where its own levels pointed to a narrower gap. So a place that symmetry doesn't fix is usually taken from those bands, and is only rough.", "Spin–orbit coupling, which is left out, splits a partly filled f shell, and may change this gap markedly.", "Coordinates of k are in the reciprocal axes of the conventional cell.", "The remaining notes are on the crystal's structure and ground state.", "A partly filled 5f shell has several states in r²SCAN, and a calculation can end in one that is up to 0.1 eV per atom above the lowest, with another gap and another ranking of the magnetic orders.", "The ground state's moments on neptunium are the spins alone, without the orbital moments that spin–orbit coupling brings. The real moments on neptunium, and their order, may be quite different, or they may vanish.", "r²SCAN puts the filled 5f levels of neptunium too high and the empty ones too low, so the real gap may be much wider than r²SCAN's, as it was by 1.5 to 2 eV in our tests of three dioxides.", "r²SCAN+rVV10 can choose the wrong magnetic order, or give one to a crystal that really has none."], "caution": "The crystal's structure or ground state is in some doubt; see the notes after the results.", "structure": {"cell": {"a": 7.202, "b": 11.57, "c": 7.105, "beta": 106.58}, "sites": [["Pb", "2a", 0, 0, 0], ["Np", "2d", 0, 0.5, 0.5], ["Br", "4i", 0.243, 0, 0.7209], ["Br", "8j", 0.2197, 0.3322, 0.7424]], "relaxed_in": "r²SCAN+rVV10", "starting_structure": "a calculated one from the Alexandria database"}, "values": {"band_gap_eV": 2.32, "gap_type": "indirect", "valence_top_at": "zone-boundary point k = (0.5, 0.5, 0)", "conduction_bottom_at": "near k = (0.46, 0, −0.54)", "least_direct_gap_eV": 2.49, "least_direct_gap_at": "near k = (0.28, 0.26, 0.3)", "band_gap_with_spin_orbit_eV": null}, "ground_state": {"method": "r²SCAN+rVV10", "program": "dft", "energy_above_hull_meV_per_atom": 6, "band_gap_eV": 1.27, "band_gap_with_spin_orbit_eV": 1.23, "magnetic_order": "ferromagnetic", "kind_of_order_is_decided_in_this_method": false}, "notes_on_the_results": {"notes": ["Both edges belong to the majority spin.", "HSE06 with spin–orbit coupling isn't set up here for magnets. The change that the coupling makes in r²SCAN+rVV10 would leave a gap of 2.28 eV, but what it does to this partly filled shell there needn't hold in HSE06.", "The remaining notes are on the crystal's structure and ground state.", "The magnetic order is undecided, since the orders that were compared may have ended in different structures or states.", "A run with spin–orbit coupling can settle in several states, so it was started both afresh and from the saved density of a run without the coupling. The start from the density gives the values with the coupling, since it ended 153 meV per Np atom below the fresh start, which had a gap of 1.03 eV. These starts can't rule out a still lower state. Each run that read the density was on the DFT code, and its time includes a repeat of the run that saved it."]}, "run_times": {"this_property": ["HSE06 single point with band energies, 2 runs (8 atoms, 3×3×3 k-mesh, bands at 9 k-points, spin-polarised): 2.5 to 4.8 min each on 16 vCPUs (Intel Xeon).", "PBEsol+U single point, 2 runs (8 atoms, 8 k-points, spin-polarised): 11 s to 1.8 min each on 4 vCPUs (Intel Xeon).", "PBEsol+U search for the lowest filling of the orbitals (8 atoms, 8 k-points, spin-polarised, light settings): 3.0 min on 4 vCPUs (Intel Xeon).", "Together these used 2.3 vCPU-hours."]}}